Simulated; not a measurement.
{"defect": "a vacancy of N", "place": "in the electrode's outer plane at interface 1", "stack": "amorphous HfO₂ between TaN(001) electrodes with 4.8 more O per nm²", "series": ["The electrode's outermost N site at interface 1, in a stack of amorphous HfO₂ between TaN(001) electrodes with 4.8 more O per nm², by what takes it", "A vacancy of N, in a stack of amorphous HfO₂ between TaN(001) electrodes with 4.8 more O per nm², by its depth"], "model": "The clean cell has 313 atoms and an area of 126 Å², with sides of 11.2 and 11.2 Å. It repeats the electrode and the oxide with no vacuum, so it's a shorted capacitor with two interfaces, whose outer planes of metal are 19.8 Å apart. The electrode is 5 atomic planes of stoichiometric rock-salt TaN(001). It has r²SCAN's lattice. The oxide has 6 O atoms beyond its formula for each interface. So thin a glass lies partly in layers along the electrodes. The learned potential PET-MAD melted the oxide and cooled it over 19 ps to its bulk's density, with springs that kept the electrode whole and the layers from mixing. r²SCAN took the lowest of 3 such stacks, tried 14 local disturbances on it (none of the last round lowered it by over 0.06 eV), and relaxed its atoms and period. It is one model, and a real interface has many structures. A barrier comes from a straight line through the oxide's inner potentials, extended towards the metal, though in a glass they can bend. ", "method": "Plane-wave PAW DFT, with waves that fade out about a cutoff of 510 eV and end at 561, a shifted 2×2×1 k-mesh and 0.2 eV of Gaussian smearing, extrapolated to none. The meta-GGA r²SCAN relaxed all the atoms. The screened hybrid HSE06, the meta-GGA LAK and the GGA PBEsol are single points on its structures. Each functional's last run had a search for lower electronic states, and a free spin unless a note says otherwise. A hybrid gives the oxide the widest gap of these, and is the least suited to the metal. The learned potential PET-MAD relaxed 16 starts at this site. r²SCAN relaxed 1 of the resulting forms. Before r²SCAN's lowest form was chosen, another learned potential relaxed 64 distortions of the best so far, and r²SCAN relaxed 3 of the new forms that it gave. The lattice is the clean stack's. Every formation energy includes r²SCAN's step to a 4×4×1 mesh, which is +0.02 eV. The oxide's band edges are its bulk's in the same functional, lined up by the potential at its inner atoms. A glass's lie in the tails of its bands. The cell is neutral, so any charge on the defect comes from the electrodes, whose Fermi level sets it. Every value is for this cell's 8.0 × 10¹³ defects per cm², with no correction to a lone defect. Inside the oxide that density favours smaller charges, lowers a positive defect's levels and raises a negative one's. No value has vibrations or temperature.", "known_errors": "Against 10 measured barriers for electrons, in stacks with stoichiometric interfaces, HSE06 was 1.34 eV off on average (42% of their size), mostly too low. That failed our check, as it did no better between like cases than predicting no change. Against 8 measured barriers for electrons, in stacks with oxidised interfaces, HSE06 was 0.80 eV off on average (25% of their size), mostly too low. That failed our check, as it did no better between like cases than predicting no change. A defect's shift of the barrier had the measured sign in 9 of 9 cases in HSE06, as a median over sites, though 7 of those medians were under 0.1 eV. No formation energy or size of a shift was checked. Where this model's barriers differ from a real gate's, a defect inside the oxide can take another charge there, and its energy differs by about its charge times that. In r²SCAN, doubling the cell's area (at one k-point) lowered the formation energies of charged defects inside the oxide by 0.07 to 0.21 eV in HfO₂ (four cases, averaging 3.5% of their mean size) and by 0.4 to 0.5 eV in SiO₂ (three, 23%). It moved two in amorphous Al₂O₃ by −0.1 and +0.7 eV, the second of which had rebuilt the small cell's glass, and two at an interface by up to 0.06 eV. A harder search, from other random starts, agreed within 0.02 eV in 22 of 23 sampled cases, and lowered one O vacancy in a glass by 1.4 eV (23%). Both used only PET-MAD. Further starts from another learned potential lowered 5 of 50 cases by over 0.1 eV, by a median of 0.4 eV (19%) and up to 4.8, and the method says whether this case had those. No search annealed, so a lower form can still be missed, above all in a glass.", "notes": ["In r²SCAN the bonding also changed over 5 Å from the defect (Hf223–O302 and Ta129–O302), which is particular to this model, and the bands' shifts include that dipole. Atoms there moved by up to 1.0 Å, so in another cell the energy could differ by half an eV or more.", "The barrier's shift is this form's, and not the defect's in general. In r²SCAN another form, in which no atom has left its site, is as low, within 0.01 eV, and at this cell's density shifts it by +0.00 eV instead of −0.15."], "conventions": "A formation energy exchanges atoms with N₂ molecules. Edges and peaks count from the Fermi level, and the near atoms' places from the defect, with z rising through the oxide from interface 1 to 2. The barrier runs from the Fermi level to the oxide's conduction edge. The bands' shift fades towards a far electrode because the two are shorted. The barrier's shift follows that of the bands back to the nearer interface, and a positive one raises the electrode's effective work function.", "the_site_in_the_clean_stack_in_r²SCAN": [{"atom": "N113", "bonds_angstrom": ["Ta 2.14", "Ta 2.16", "Ta 2.23", "Ta 2.26", "Hf 2.29", "Ta 2.31"], "bader_charge": -1.83}], "formation_energy_eV": {"HSE06": 2.08, "LAK": 1.89, "r²SCAN": 2.4, "PBEsol": 2.67}, "electron_barrier_of_the_clean_interface_eV": {"HSE06": 1.71, "LAK": 1.32, "r²SCAN": 1.32, "PBEsol": 1.1}, "shift_of_that_barrier_eV": {"HSE06": -0.16, "LAK": -0.15, "r²SCAN": -0.15, "PBEsol": -0.14}, "agreement_of_the_functionals": {"formation_energy": "the same sign in all, with a spread of 0.78 eV, or 35% of its mean size", "shift_of_the_barrier": "the same sign in all, with a spread of 0.02 eV, or 13% of its mean size"}, "relaxed_structure": {"r²SCAN": {"bonds_angstrom": {"Ta124": {"O159": 1.96, "N121": 2.23, "N112": 2.23, "N90": 2.25, "O217": 2.32, "N120": 2.38}, "Ta118": {"O304": 2.11, "N108": 2.21, "N114": 2.25, "N107": 2.28, "N84": 2.37, "O217": 2.49, "Ta95": 2.86}, "Ta125": {"N114": 2.1, "O307": 2.16, "N91": 2.2, "N122": 2.22, "N121": 2.28}, "Ta117": {"O217": 2.06, "N107": 2.13, "N112": 2.17, "N83": 2.17, "N106": 2.19, "O243": 2.22}, "Hf292": {"O217": 1.98, "O162": 2.02, "O304": 2.04, "O236": 2.08, "O307": 2.24, "O259": 2.6}, "Ta95": {"N91": 2.22, "N83": 2.23, "N90": 2.24, "N84": 2.25, "N61": 2.31, "Ta118": 2.86}}, "distances_across_the_vacancy_angstrom": {"Ta118–Ta95": {"now": 2.86, "clean": 2.85}, "Ta124–Ta125": {"now": 3.04, "clean": 2.87}, "Ta124–Ta95": {"now": 2.84, "clean": 2.89}, "Ta117–Ta95": {"now": 3.01, "clean": 2.95}, "Ta125–Ta95": {"now": 3.0, "clean": 2.97}, "Ta118–Ta117": {"now": 3.02, "clean": 3.09}}, "new_bonds_between_host_atoms_angstrom": {"Ta117–O243": 2.22, "Ta118–O217": 2.49, "N122–Hf189": 2.46, "Ta124–O217": 2.32, "O165–Hf189": 2.71, "Hf223–O302": 2.12, "O259–Hf292": 2.6, "Hf292–O307": 2.24}, "broken_bonds_angstrom": {"Ta129–O302": 3.03, "O159–Hf292": 3.05, "Hf173–O217": 3.84, "Hf189–O243": 3.83}, "largest_move_of_a_host_atom_angstrom": {"within 5 Å": 1.67, "beyond": 0.98}, "near_atoms_angstrom": {"O217": [0.67, 0.08, 0.88], "Ta124": [0.34, -1.9, -0.29], "Ta118": [-0.34, 2.05, -0.26], "Ta95": [-0.04, 0.07, -2.3], "Ta117": [2.24, 0.49, -0.38], "Ta125": [-2.28, -0.37, -0.37], "Hf292": [-0.22, 0.45, 2.62], "O307": [-2.06, -0.5, 1.78], "O159": [0.13, -2.39, 1.59], "O304": [-0.49, 2.32, 1.83], "N112": [2.55, -1.65, -0.56], "N114": [-2.57, 1.71, -0.22], "N121": [-1.77, -2.59, -0.45], "N107": [1.87, 2.58, -0.17], "N90": [0.5, -2.09, -2.53], "N83": [2.14, 0.47, -2.54], "N91": [-2.18, -0.45, -2.56], "N84": [-0.5, 2.25, -2.61], "O243": [3.41, -0.15, 1.4], "O236": [1.54, 0.98, 3.59], "O162": [-0.62, -1.04, 3.92], "N108": [-0.87, 4.19, -0.22], "N120": [0.91, -4.21, -0.35], "N122": [-4.35, -1.02, 0.12], "N106": [4.33, 1.12, -0.53], "N61": [0.07, 0.06, -4.61], "O259": [-0.73, 1.24, 5.04]}}}, "other_minima_without_the_electronic_search": {"r²SCAN": [{"eV_higher": 0.14}]}, "electrons": {"HSE06": {"oxide_edges_nearest_the_defect_in_the_clean_stack_eV": {"valence": -3.84, "conduction": 1.71}, "bader_charges": {"Ta124": 2.05, "Ta118": 1.74, "Ta125": 1.82, "Ta117": 2.23, "Hf292": 2.76, "Ta95": 1.36}, "their_changes_from_the_clean_stack": {"Ta124": 0.04, "Ta118": -0.3, "Ta125": -0.51, "Ta117": -0.07, "Hf292": 0.02, "Ta95": -0.33}, "spin_on_the_near_atoms_muB": 0.0, "shift_of_the_oxide's_bands_eV_by_distance_from_that_interface": {"4 Å": -0.16, "7 Å": -0.1, "10 Å": -0.08, "13 Å": -0.07, "16 Å": -0.04}}, "LAK": {"oxide_edges_nearest_the_defect_in_the_clean_stack_eV": {"valence": -3.26, "conduction": 1.32}, "bader_charges": {"Ta124": 2.07, "Ta118": 1.77, "Ta125": 1.88, "Ta117": 2.29, "Hf292": 2.75, "Ta95": 1.4}, "their_changes_from_the_clean_stack": {"Ta124": 0.0, "Ta118": -0.32, "Ta125": -0.52, "Ta117": -0.08, "Hf292": 0.02, "Ta95": -0.34}, "spin_on_the_near_atoms_muB": 0.0, "shift_of_the_oxide's_bands_eV_by_distance_from_that_interface": {"4 Å": -0.15, "7 Å": -0.1, "10 Å": -0.08, "13 Å": -0.07, "16 Å": -0.04}}, "r²SCAN": {"oxide_edges_nearest_the_defect_in_the_clean_stack_eV": {"valence": -3.12, "conduction": 1.32}, "bader_charges": {"Ta124": 2.01, "Ta118": 1.71, "Ta125": 1.79, "Ta117": 2.19, "Hf292": 2.71, "Ta95": 1.34}, "their_changes_from_the_clean_stack": {"Ta124": 0.03, "Ta118": -0.28, "Ta125": -0.5, "Ta117": -0.07, "Hf292": 0.02, "Ta95": -0.33}, "spin_on_the_near_atoms_muB": 0.0, "shift_of_the_oxide's_bands_eV_by_distance_from_that_interface": {"4 Å": -0.15, "7 Å": -0.09, "10 Å": -0.08, "13 Å": -0.07, "16 Å": -0.03}}, "PBEsol": {"oxide_edges_nearest_the_defect_in_the_clean_stack_eV": {"valence": -2.79, "conduction": 1.1}, "bader_charges": {"Ta124": 1.92, "Ta118": 1.64, "Ta125": 1.68, "Ta117": 2.06, "Hf292": 2.59, "Ta95": 1.28}, "their_changes_from_the_clean_stack": {"Ta124": 0.05, "Ta118": -0.24, "Ta125": -0.48, "Ta117": -0.06, "Hf292": 0.01, "Ta95": -0.32}, "spin_on_the_near_atoms_muB": 0.0, "shift_of_the_oxide's_bands_eV_by_distance_from_that_interface": {"4 Å": -0.14, "7 Å": -0.09, "10 Å": -0.07, "13 Å": -0.06, "16 Å": -0.03}}}, "run_times": ["search of the defect's forms with the learned potential PET-MAD (312 atoms): 283 s on 16 vCPUs (AMD EPYC).", "relaxation with r²SCAN, 6 runs (312 to 313 atoms): 172 to 1,284 s each on 32 vCPUs (AMD EPYC, Intel Xeon).", "single point with r²SCAN, 4 runs (312 to 313 atoms): 462 to 1,703 s each on 32 vCPUs (AMD EPYC, Intel Xeon).", "relaxations with a learned potential, and not DFT (312 atoms): 17 s on one shared H100.", "single point with HSE06, 2 runs (312 to 313 atoms): 318 to 334 s each on one H200.", "single point with LAK, 2 runs (312 to 313 atoms): 1,444 to 1,781 s each on 32 vCPUs (AMD EPYC).", "single point with PBEsol, 2 runs (312 to 313 atoms): 758 to 1,047 s each on 32 vCPUs (AMD EPYC, Intel Xeon)."]}